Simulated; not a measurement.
{"material": "amorphous AlLuO₃ on InAs", "family": "amorphous insulators on silicon, germanium and other cubic channels", "design": {"channel": "InAs", "host": "Al", "guest": "Lu", "share": 0.5, "nitrogen": 0}, "what": "one periodic stack of amorphous AlLuO₃ and InAs(001), with two interfaces", "formula": "Al33In48Lu33As40O111", "method": "A stack is periodic, with two abrupt interfaces on InAs(001), and has no native oxide, interlayer, hydrogen or fixed charge. Both of the channel's faces end in In. The insulator has just enough extra anions to take the electrons of the faces' cut bonds. The insulator was melted and quenched between the faces by the learned potential PET-MAD, with every mass set to 25 u, under restraints that keep the channel whole, its back bonds free of anions, the anions apart and the film unpolarised. Then r²SCAN relaxed it for up to about eight steps at one k-point, with the channel's inner planes held, and lined up the two sides by the potentials at their atoms. The insulator's edges are medians over 6 cells of the glass alone, which PET-MAD quenched and r²SCAN relaxed. They are from PBE0 with 1/ε∞ of exact exchange, in one snapshot of PET-MAD's zero-point and 300 K vibrations. The channel's edges are HSE06's at r²SCAN's lattice, with the valence edge raised as spin–orbit coupling raises r²SCAN's. The code is our DFT code, but for the channel's lattice and spin–orbit shift and the glass's ε∞, which are VASP's.", "check_against_measurements": {"summary": "This method failed its check, against internal photoemission from one group on 12 channels and photoemission from seven groups on silicon. Between channels, a change in the insulator's conduction edge over the channel's valence edge was 0.68 eV off (root mean square), where 0.5 was allowed and predicting no change gives 0.70. A change of insulator was 0.69 eV off for electrons, against 0.64, and 0.87 for holes, against 0.92. Without silica, both were about twice as far off as predicting no change. Against internal photoemission, the conduction edges of insulators other than silica lay 0.5 eV too low on silicon, on average, and 0.5 eV too high on germanium. Barriers for holes were 0.7 eV too high on average, and Al₂O₃'s and HfO₂'s on silicon 0.9 to 2.3 eV too high. Nine of the alloy channels weren't compared, SiGe among them. The channel's gap, which the barrier for electrons subtracts, is unchecked, as are the density, the permittivity and the bonds.", "properties": {}}, "caveats": ["The potential feels no long-range field, and it sets where the ions near the interface end up, and so the interface's dipole. Melting eight pairs again in r²SCAN moved their mean barriers by up to 0.7 eV, and the standard errors leave that out.", "A stack has a gap if r²SCAN gives it over 0.3 eV at its one k-point. The others are averaged in, and the mean is unsound if they are the majority.", "By our own rule, a cell is partly crystallised if its cations' strongest Bragg peak is over half a perfect crystal's. Glassy ones have 0.15 to 0.4 of it, and some lie between.", "The hybrid's gaps of these glasses can miss those of real films by about 2 eV either way. Silica's is 9.9 eV against a measured 8.9 (Afanas'ev and Stesmans, 2000)."], "against_photoemission": "This very pair wasn't compared. In the check's Al₂O₃ on InAs, the insulator's conduction edge over the channel's valence edge is 0.26 eV above one group's measured value, and the barrier for holes is 0.80 eV above what follows from that group's gap of the insulator. This design may miss by another amount.", "this_stack": {"electron_barrier_ev": 3.079, "hole_barrier_ev": 3.082, "r2scan_gap_at_one_k_point_ev": 1.326}, "mean_of_all_stacks": {"electron_barrier_ev": 3.358, "hole_barrier_ev": 2.803, "percent_with_a_gap": 100.0}, "partly_crystallised": false, "strongest_bragg_peak_of_the_cations": 0.187, "mean_atom_of_the_channel_faces": {"bonds_to_insulator_anions": 2.312, "bonds_to_insulator_cations": 0.312, "bonds_along_the_face": 0.0, "share_with_under_four_bonds": 0.0}, "largest_force_left_ev_angstrom": 0.121, "quench_ps": 14.1, "structure_from_learned_potential": {"lattice_angstrom": [[12.219, 0.0, 0.0], [0.0, 12.219, 0.0], [0.0, 0.0, 32.656]], "sites_fractional": [["In", 0.0154, 0.0247, 0.4576], ["In", 0.2631, 0.2437, 0.4646], ["In", 0.9716, 0.4681, 0.4582], ["In", 0.2957, 0.8013, 0.4649], ["In", 0.5351, 0.0102, 0.4595], ["In", 0.7374, 0.2414, 0.4611], ["In", 0.4992, 0.5247, 0.4613], ["In", 0.7691, 0.6988, 0.4895], ["As", 0.1354, 0.375, 0.4212], ["As", 0.3879, 0.1257, 0.4185], ["As", 0.1304, 0.8763, 0.4213], ["As", 0.371, 0.6442, 0.4173], ["As", 0.6124, 0.3793, 0.4197], ["As", 0.8722, 0.1297, 0.4156], ["As", 0.6548, 0.8623, 0.4245], ["As", 0.8727, 0.6304, 0.4228], ["In", 0.0062, 0.2546, 0.3723], ["In", 0.253, 0.0038, 0.3733], ["In", 0.0007, 0.7506, 0.3747], ["In", 0.2521, 0.5066, 0.3733], ["In", 0.5009, 0.2542, 0.3715], ["In", 0.7462, 0.9936, 0.3729], ["In", 0.5143, 0.7631, 0.3746], ["In", 0.7476, 0.5014, 0.3752], ["As", 0.125, 0.125, 0.3274], ["As", 0.375, 0.375, 0.3274], ["As", 0.125, 0.625, 0.3274], ["As", 0.375, 0.875, 0.3274], ["As", 0.625, 0.125, 0.3274], ["As", 0.875, 0.375, 0.3274], ["As", 0.625, 0.625, 0.3274], ["As", 0.875, 0.875, 0.3274], ["In", 0.0, 0.0, 0.2806], ["In", 0.25, 0.25, 0.2806], ["In", 0.0, 0.5, 0.2806], ["In", 0.25, 0.75, 0.2806], ["In", 0.5, 0.0, 0.2806], ["In", 0.75, 0.25, 0.2806], ["In", 0.5, 0.5, 0.2806], ["In", 0.75, 0.75, 0.2806], ["As", 0.125, 0.375, 0.2339], ["As", 0.375, 0.125, 0.2339], ["As", 0.125, 0.875, 0.2339], ["As", 0.375, 0.625, 0.2339], ["As", 0.625, 0.375, 0.2339], ["As", 0.875, 0.125, 0.2339], ["As", 0.625, 0.875, 0.2339], ["As", 0.875, 0.625, 0.2339], ["In", 0.0, 0.25, 0.1871], ["In", 0.25, 0.0, 0.1871], ["In", 0.0, 0.75, 0.1871], ["In", 0.25, 0.5, 0.1871], ["In", 0.5, 0.25, 0.1871], ["In", 0.75, 0.0, 0.1871], ["In", 0.5, 0.75, 0.1871], ["In", 0.75, 0.5, 0.1871], ["As", 0.125, 0.125, 0.1403], ["As", 0.375, 0.375, 0.1403], ["As", 0.125, 0.625, 0.1403], ["As", 0.375, 0.875, 0.1403], ["As", 0.625, 0.125, 0.1403], ["As", 0.875, 0.375, 0.1403], ["As", 0.625, 0.625, 0.1403], ["As", 0.875, 0.875, 0.1403], ["In", 0.9852, 0.0134, 0.0944], ["In", 0.2527, 0.2501, 0.0954], ["In", 0.9913, 0.5133, 0.0942], ["In", 0.2466, 0.7499, 0.0944], ["In", 0.5043, 0.0025, 0.0919], ["In", 0.7512, 0.2472, 0.0926], ["In", 0.4969, 0.4991, 0.0931], ["In", 0.7504, 0.7527, 0.0921], ["As", 0.1084, 0.3665, 0.0554], ["As", 0.3947, 0.151, 0.0472], ["As", 0.1172, 0.8883, 0.0542], ["As", 0.3604, 0.6155, 0.0482], ["As", 0.6288, 0.3751, 0.045], ["As", 0.8603, 0.1212, 0.0391], ["As", 0.6284, 0.8759, 0.0424], ["As", 0.8861, 0.6495, 0.0415], ["In", 0.9953, 0.2543, 0.0003], ["In", 0.2756, 0.9953, 0.0197], ["In", 0.9986, 0.8087, 0.9943], ["In", 0.2247, 0.4823, 0.007], ["In", 0.5317, 0.2491, 0.9889], ["In", 0.7339, 0.9934, 0.9836], ["In", 0.4815, 0.7549, 0.0061], ["In", 0.7735, 0.4927, 0.0063], ["O", 0.5652, 0.344, 0.8438], ["Lu", 0.4272, 0.5243, 0.9319], ["Al", 0.0314, 0.4599, 0.6432], ["O", 0.3822, 0.5086, 0.5943], ["Al", 0.1759, 0.7708, 0.6284], ["O", 0.8916, 0.9204, 0.9633], ["O", 0.2988, 0.6527, 0.913], ["Al", 0.1244, 0.1137, 0.5306], ["Lu", 0.5184, 0.8219, 0.8006], ["O", 0.4289, 0.2589, 0.7267], ["O", 0.7663, 0.9199, 0.7478], ["Lu", 0.7748, 0.7289, 0.7494], ["Lu", 0.7586, 0.8547, 0.5866], ["Lu", 0.3197, 0.1785, 0.6837], ["O", 0.5991, 0.6476, 0.4841], ["O", 0.1619, 0.5355, 0.532], ["O", 0.4169, 0.519, 0.5168], ["O", 0.7542, 0.0154, 0.564], ["O", 0.2019, 0.7965, 0.8679], ["Al", 0.725, 0.9543, 0.8656], ["Lu", 0.5723, 0.7442, 0.8999], ["O", 0.1166, 0.5074, 0.9481], ["Lu", 0.9901, 0.9325, 0.6398], ["O", 0.1436, 0.1275, 0.4781], ["O", 0.2877, 0.5926, 0.8308], ["O", 0.2123, 0.3524, 0.7126], ["Al", 0.6302, 0.5118, 0.7538], ["Al", 0.932, 0.9909, 0.919], ["Lu", 0.7979, 0.3606, 0.6322], ["O", 0.5845, 0.0822, 0.6297], ["Lu", 0.9342, 0.4784, 0.8451], ["O", 0.1208, 0.7881, 0.9519], ["O", 0.2457, 0.0236, 0.9586], ["O", 0.981, 0.4275, 0.5251], ["O", 0.7405, 0.6837, 0.613], ["Al", 0.2202, 0.0502, 0.6117], ["O", 0.4174, 0.9682, 0.8027], ["Lu", 0.8922, 0.6958, 0.6468], ["O", 0.6743, 0.7859, 0.5366], ["Lu", 0.6998, 0.2446, 0.8229], ["O", 0.8292, 0.3569, 0.8118], ["O", 0.3065, 0.7145, 0.6292], ["O", 0.4551, 0.8923, 0.6135], ["Lu", 0.2012, 0.3765, 0.9148], ["O", 0.2769, 0.9996, 0.8753], ["O", 0.9118, 0.0613, 0.7854], ["Lu", 0.2887, 0.6301, 0.5553], ["O", 0.9744, 0.3259, 0.6451], ["O", 0.0304, 0.1752, 0.7054], ["Al", 0.8223, 0.9603, 0.7004], ["Al", 0.7347, 0.5535, 0.5811], ["O", 0.231, 0.0475, 0.5579], ["O", 0.4432, 0.7429, 0.8494], ["O", 0.1664, 0.9177, 0.6202], ["O", 0.4138, 0.015, 0.692], ["Lu", 0.1365, 0.3732, 0.5518], ["O", 0.6277, 0.1307, 0.4884], ["O", 0.983, 0.186, 0.8539], ["Lu", 0.5211, 0.3638, 0.6911], ["Al", 0.6988, 0.1434, 0.6491], ["Lu", 0.3895, 0.2171, 0.5732], ["O", 0.3784, 0.1824, 0.8276], ["Al", 0.5457, 0.0132, 0.9256], ["O", 0.7101, 0.0586, 0.8279], ["Lu", 0.111, 0.6623, 0.9096], ["O", 0.6697, 0.2717, 0.6761], ["O", 0.6873, 0.9834, 0.917], ["O", 0.9397, 0.1348, 0.931], ["O", 0.534, 0.3407, 0.9342], ["Lu", 0.3322, 0.9441, 0.7437], ["O", 0.2495, 0.8022, 0.5277], ["O", 0.7735, 0.6626, 0.691], ["O", 0.3939, 0.7873, 0.7508], ["O", 0.3198, 0.412, 0.9634], ["O", 0.9694, 0.9405, 0.7082], ["O", 0.6627, 0.3695, 0.7519], ["O", 0.065, 0.972, 0.8988], ["Lu", 0.3859, 0.9271, 0.5497], ["O", 0.2705, 0.2746, 0.5289], ["Lu", 0.146, 0.1173, 0.9221], ["Al", 0.7704, 0.0403, 0.779], ["Lu", 0.4695, 0.6609, 0.7207], ["O", 0.8725, 0.9738, 0.8692], ["O", 0.4524, 0.7341, 0.5626], ["Al", 0.4664, 0.0112, 0.6424], ["Al", 0.8455, 0.3714, 0.5263], ["O", 0.9639, 0.4811, 0.7719], ["O", 0.9398, 0.6039, 0.9273], ["Lu", 0.4381, 0.4953, 0.8296], ["O", 0.1617, 0.8943, 0.7389], ["Al", 0.6594, 0.6154, 0.6597], ["O", 0.3575, 0.5221, 0.7033], ["Al", 0.3908, 0.048, 0.8466], ["Al", 0.9631, 0.0475, 0.835], ["O", 0.8041, 0.2308, 0.525], ["O", 0.8203, 0.604, 0.5396], ["O", 0.9659, 0.0918, 0.6232], ["Lu", 0.3087, 0.242, 0.775], ["Al", 0.7986, 0.6196, 0.9149], ["O", 0.4746, 0.8876, 0.9251], ["Al", 0.164, 0.5318, 0.8184], ["O", 0.1137, 0.4045, 0.8388], ["Lu", 0.3, 0.4569, 0.6459], ["Lu", 0.9981, 0.5999, 0.5508], ["O", 0.5407, 0.5519, 0.8823], ["O", 0.1501, 0.4365, 0.6145], ["O", 0.3458, 0.8513, 0.9971], ["O", 0.8574, 0.3387, 0.7232], ["Al", 0.0542, 0.8216, 0.7187], ["O", 0.5216, 0.3215, 0.562], ["O", 0.5098, 0.663, 0.9557], ["O", 0.7815, 0.0916, 0.6875], ["Al", 0.4874, 0.4632, 0.56], ["Lu", 0.6392, 0.1487, 0.5536], ["O", 0.9644, 0.3754, 0.9019], ["Al", 0.9752, 0.47, 0.9437], ["O", 0.3202, 0.412, 0.7866], ["O", 0.0395, 0.5063, 0.6939], ["O", 0.7636, 0.2046, 0.6068], ["Al", 0.032, 0.1928, 0.6521], ["O", 0.7875, 0.4154, 0.5716], ["Lu", 0.4483, 0.2661, 0.8804], ["Lu", 0.074, 0.8414, 0.5428], ["Al", 0.1586, 0.9309, 0.8594], ["Al", 0.5691, 0.6848, 0.5352], ["Lu", 0.0417, 0.3302, 0.7329], ["Al", 0.8267, 0.4286, 0.7655], ["O", 0.7597, 0.5579, 0.7688], ["O", 0.5782, 0.0905, 0.9709], ["O", 0.3524, 0.4116, 0.8822], ["Lu", 0.6675, 0.4251, 0.8954], ["Lu", 0.8939, 0.1209, 0.564], ["O", 0.4193, 0.9055, 0.4876], ["O", 0.5978, 0.5596, 0.562], ["O", 0.7324, 0.5175, 0.9465], ["O", 0.5089, 0.5524, 0.7754], ["Al", 0.2704, 0.4651, 0.7407], ["O", 0.9429, 0.5484, 0.617], ["O", 0.0146, 0.0103, 0.5261], ["O", 0.0513, 0.2156, 0.556], ["O", 0.7359, 0.7426, 0.9164], ["O", 0.2485, 0.1048, 0.7386], ["O", 0.4731, 0.0815, 0.5494], ["O", 0.3558, 0.091, 0.6221], ["O", 0.6466, 0.8478, 0.8453], ["O", 0.7882, 0.5396, 0.8696], ["O", 0.9901, 0.7332, 0.5098], ["Lu", 0.2958, 0.8679, 0.9355], ["O", 0.8206, 0.3955, 0.474], ["Al", 0.0325, 0.5769, 0.7407], ["O", 0.0909, 0.9926, 0.8185], ["O", 0.1215, 0.7051, 0.5854], ["O", 0.3957, 0.3144, 0.6453], ["Al", 0.9012, 0.2421, 0.8962], ["O", 0.935, 0.8328, 0.5907], ["O", 0.1695, 0.1601, 0.6404], ["Al", 0.3124, 0.7038, 0.8618], ["O", 0.6099, 0.7372, 0.7526], ["O", 0.714, 0.1628, 0.7619], ["O", 0.533, 0.6938, 0.6552], ["O", 0.4855, 0.0905, 0.8864], ["Al", 0.445, 0.7495, 0.6183], ["O", 0.5937, 0.5304, 0.7016], ["O", 0.1959, 0.2292, 0.8769], ["O", 0.1635, 0.55, 0.7624], ["O", 0.062, 0.6041, 0.847], ["Lu", 0.078, 0.0575, 0.7521], ["Al", 0.1036, 0.261, 0.8369], ["O", 0.8215, 0.8772, 0.6558], ["O", 0.9134, 0.4022, 0.9846], ["O", 0.7639, 0.2676, 0.8853], ["O", 0.1225, 0.2602, 0.9578], ["O", 0.1154, 0.2323, 0.7843], ["O", 0.9797, 0.7115, 0.7399], ["Al", 0.7367, 0.2588, 0.7248], ["O", 0.6906, 0.4938, 0.6326], ["O", 0.0686, 0.7713, 0.6666]]}, "structure_after_r2scan": {"lattice_angstrom": [[12.219, 0.0, 0.0], [0.0, 12.219, 0.0], [0.0, 0.0, 32.656]], "sites_fractional": [["In", 0.0188, 0.0177, 0.4584], ["In", 0.2669, 0.2319, 0.467], ["In", 0.9764, 0.4521, 0.4597], ["In", 0.2991, 0.7951, 0.4648], ["In", 0.5361, 0.0018, 0.4585], ["In", 0.7443, 0.2342, 0.4637], ["In", 0.5078, 0.5187, 0.4605], ["In", 0.7903, 0.6704, 0.4951], ["As", 0.1414, 0.3655, 0.4223], ["As", 0.3891, 0.1193, 0.4184], ["As", 0.1315, 0.8688, 0.4213], ["As", 0.376, 0.6392, 0.4177], ["As", 0.6175, 0.3703, 0.4205], ["As", 0.8756, 0.1232, 0.4166], ["As", 0.6575, 0.8541, 0.4249], ["As", 0.8782, 0.6177, 0.4236], ["In", 0.0053, 0.2523, 0.3732], ["In", 0.2508, 0.0012, 0.3736], ["In", 0.9974, 0.7462, 0.3752], ["In", 0.2515, 0.5047, 0.3743], ["In", 0.4999, 0.2523, 0.3719], ["In", 0.7435, 0.9911, 0.3738], ["In", 0.5148, 0.7632, 0.3749], ["In", 0.7464, 0.4985, 0.3759], ["As", 0.125, 0.125, 0.3274], ["As", 0.375, 0.375, 0.3274], ["As", 0.125, 0.625, 0.3274], ["As", 0.375, 0.875, 0.3274], ["As", 0.625, 0.125, 0.3274], ["As", 0.875, 0.375, 0.3274], ["As", 0.625, 0.625, 0.3274], ["As", 0.875, 0.875, 0.3274], ["In", 0.0, 0.0, 0.2806], ["In", 0.25, 0.25, 0.2806], ["In", 0.0, 0.5, 0.2806], ["In", 0.25, 0.75, 0.2806], ["In", 0.5, 0.0, 0.2806], ["In", 0.75, 0.25, 0.2806], ["In", 0.5, 0.5, 0.2806], ["In", 0.75, 0.75, 0.2806], ["As", 0.125, 0.375, 0.2339], ["As", 0.375, 0.125, 0.2339], ["As", 0.125, 0.875, 0.2339], ["As", 0.375, 0.625, 0.2339], ["As", 0.625, 0.375, 0.2339], ["As", 0.875, 0.125, 0.2339], ["As", 0.625, 0.875, 0.2339], ["As", 0.875, 0.625, 0.2339], ["In", 0.0, 0.25, 0.1871], ["In", 0.25, 0.0, 0.1871], ["In", 0.0, 0.75, 0.1871], ["In", 0.25, 0.5, 0.1871], ["In", 0.5, 0.25, 0.1871], ["In", 0.75, 0.0, 0.1871], ["In", 0.5, 0.75, 0.1871], ["In", 0.75, 0.5, 0.1871], ["As", 0.125, 0.125, 0.1403], ["As", 0.375, 0.375, 0.1403], ["As", 0.125, 0.625, 0.1403], ["As", 0.375, 0.875, 0.1403], ["As", 0.625, 0.125, 0.1403], ["As", 0.875, 0.375, 0.1403], ["As", 0.625, 0.625, 0.1403], ["As", 0.875, 0.875, 0.1403], ["In", 0.9867, 0.0104, 0.0946], ["In", 0.2568, 0.2462, 0.0958], ["In", 0.9912, 0.5121, 0.0949], ["In", 0.251, 0.7449, 0.0932], ["In", 0.507, 0.9979, 0.092], ["In", 0.7513, 0.246, 0.0926], ["In", 0.4948, 0.4998, 0.0922], ["In", 0.7511, 0.7497, 0.092], ["As", 0.1129, 0.3667, 0.0583], ["As", 0.3929, 0.141, 0.0472], ["As", 0.1143, 0.88, 0.0552], ["As", 0.3642, 0.6154, 0.0451], ["As", 0.6231, 0.3676, 0.0458], ["As", 0.8586, 0.1138, 0.0405], ["As", 0.6283, 0.8698, 0.0426], ["As", 0.8831, 0.6393, 0.042], ["In", 0.9981, 0.2496, 0.0079], ["In", 0.2725, 0.9849, 0.0206], ["In", 0.0001, 0.7894, 0.9965], ["In", 0.2252, 0.4776, 0.0073], ["In", 0.5305, 0.2323, 0.9911], ["In", 0.7396, 0.9823, 0.9853], ["In", 0.4857, 0.7587, 0.999], ["In", 0.7704, 0.4806, 0.0071], ["O", 0.5593, 0.3166, 0.846], ["Lu", 0.4235, 0.5005, 0.9339], ["Al", 0.033, 0.4346, 0.645], ["O", 0.3844, 0.4839, 0.592], ["Al", 0.1778, 0.7474, 0.6284], ["O", 0.8902, 0.8974, 0.9657], ["O", 0.2927, 0.6223, 0.915], ["Al", 0.1278, 0.0928, 0.5326], ["Lu", 0.5119, 0.7961, 0.8035], ["O", 0.4238, 0.2338, 0.73], ["O", 0.7626, 0.8933, 0.7491], ["Lu", 0.7712, 0.7031, 0.7531], ["Lu", 0.7618, 0.8456, 0.5895], ["Lu", 0.3148, 0.1565, 0.6866], ["O", 0.6133, 0.6309, 0.4863], ["O", 0.1655, 0.5161, 0.5339], ["O", 0.4245, 0.5043, 0.5159], ["O", 0.7594, 0.9995, 0.5607], ["O", 0.1911, 0.7656, 0.8693], ["Al", 0.7222, 0.9279, 0.868], ["Lu", 0.5698, 0.7155, 0.901], ["O", 0.1124, 0.483, 0.9486], ["Lu", 0.9939, 0.9128, 0.6414], ["O", 0.149, 0.1144, 0.4805], ["O", 0.2862, 0.5642, 0.8334], ["O", 0.2092, 0.3196, 0.7158], ["Al", 0.6277, 0.4856, 0.7565], ["Al", 0.9273, 0.9606, 0.9197], ["Lu", 0.7944, 0.3281, 0.6406], ["O", 0.5936, 0.0263, 0.6354], ["Lu", 0.9305, 0.4479, 0.8449], ["O", 0.1216, 0.7615, 0.9544], ["O", 0.242, 0.0071, 0.9593], ["O", 0.9876, 0.4064, 0.5263], ["O", 0.7482, 0.6559, 0.6141], ["Al", 0.2252, 0.0273, 0.6137], ["O", 0.4161, 0.9445, 0.8043], ["Lu", 0.8917, 0.6756, 0.6505], ["O", 0.6944, 0.7556, 0.5407], ["Lu", 0.6949, 0.2183, 0.8244], ["O", 0.8268, 0.3261, 0.8116], ["O", 0.3054, 0.6795, 0.6279], ["O", 0.436, 0.8664, 0.6158], ["Lu", 0.1985, 0.3497, 0.9182], ["O", 0.2768, 0.9615, 0.8769], ["O", 0.9063, 0.0337, 0.786], ["Lu", 0.2957, 0.6113, 0.5531], ["O", 0.9749, 0.3013, 0.6463], ["O", 0.0274, 0.1469, 0.7068], ["Al", 0.8224, 0.9374, 0.7027], ["Al", 0.7387, 0.5215, 0.5866], ["O", 0.235, 0.0272, 0.5597], ["O", 0.4333, 0.7285, 0.8544], ["O", 0.1711, 0.8952, 0.6222], ["O", 0.4081, 0.9897, 0.6947], ["Lu", 0.1404, 0.3512, 0.5538], ["O", 0.6273, 0.1231, 0.4874], ["O", 0.9738, 0.1601, 0.8551], ["Lu", 0.5153, 0.3397, 0.6953], ["Al", 0.6947, 0.1105, 0.6522], ["Lu", 0.393, 0.202, 0.5773], ["O", 0.3706, 0.1537, 0.8323], ["Al", 0.5471, 0.9879, 0.9298], ["O", 0.7105, 0.0335, 0.8308], ["Lu", 0.1047, 0.6372, 0.9103], ["O", 0.6564, 0.2379, 0.6787], ["O", 0.6883, 0.9605, 0.9195], ["O", 0.9308, 0.1048, 0.9312], ["O", 0.5328, 0.3199, 0.9362], ["Lu", 0.3291, 0.9191, 0.7462], ["O", 0.2503, 0.7845, 0.527], ["O", 0.769, 0.6449, 0.6936], ["O", 0.3902, 0.761, 0.7531], ["O", 0.3166, 0.3902, 0.9668], ["O", 0.9686, 0.9128, 0.7099], ["O", 0.6622, 0.3427, 0.7535], ["O", 0.0632, 0.9414, 0.9026], ["Lu", 0.3861, 0.9137, 0.5508], ["O", 0.2774, 0.2582, 0.5316], ["Lu", 0.1278, 0.0954, 0.9269], ["Al", 0.7644, 0.0127, 0.7811], ["Lu", 0.4669, 0.6346, 0.7233], ["O", 0.8708, 0.9412, 0.8698], ["O", 0.4636, 0.712, 0.5636], ["Al", 0.4628, 0.981, 0.6459], ["Al", 0.8418, 0.3793, 0.5298], ["O", 0.9591, 0.4493, 0.7718], ["O", 0.9366, 0.5806, 0.9281], ["Lu", 0.4338, 0.4616, 0.8316], ["O", 0.1593, 0.8674, 0.7412], ["Al", 0.6585, 0.5914, 0.6627], ["O", 0.3552, 0.4935, 0.7058], ["Al", 0.3873, 0.0181, 0.8495], ["Al", 0.9557, 0.022, 0.8358], ["O", 0.8009, 0.2287, 0.5273], ["O", 0.8216, 0.5444, 0.5389], ["O", 0.9625, 0.0708, 0.6243], ["Lu", 0.3039, 0.2125, 0.7787], ["Al", 0.7973, 0.5953, 0.9145], ["O", 0.4806, 0.8592, 0.9353], ["Al", 0.1628, 0.5019, 0.8205], ["O", 0.1104, 0.3753, 0.841], ["Lu", 0.3045, 0.4433, 0.6451], ["Lu", 0.0037, 0.5735, 0.555], ["O", 0.5358, 0.5286, 0.8831], ["O", 0.1529, 0.412, 0.6166], ["O", 0.3355, 0.8364, 0.9996], ["O", 0.85, 0.3092, 0.7214], ["Al", 0.0546, 0.7936, 0.7197], ["O", 0.5272, 0.3008, 0.5619], ["O", 0.5111, 0.6366, 0.9575], ["O", 0.7826, 0.072, 0.6918], ["Al", 0.4919, 0.442, 0.5586], ["Lu", 0.6415, 0.1369, 0.5523], ["O", 0.9571, 0.3486, 0.9038], ["Al", 0.9704, 0.4463, 0.9445], ["O", 0.3134, 0.3834, 0.789], ["O", 0.0416, 0.4761, 0.6959], ["O", 0.7559, 0.177, 0.6101], ["Al", 0.0315, 0.1683, 0.6538], ["O", 0.8012, 0.386, 0.5813], ["Lu", 0.4471, 0.2357, 0.8842], ["Lu", 0.0668, 0.8206, 0.5422], ["Al", 0.1528, 0.9028, 0.8616], ["Al", 0.5832, 0.6614, 0.5379], ["Lu", 0.0396, 0.3002, 0.7354], ["Al", 0.8201, 0.3975, 0.7651], ["O", 0.7584, 0.5301, 0.7702], ["O", 0.5801, 0.0746, 0.9726], ["O", 0.3495, 0.3794, 0.885], ["Lu", 0.6638, 0.4016, 0.8967], ["Lu", 0.8926, 0.1133, 0.5653], ["O", 0.4193, 0.9005, 0.4881], ["O", 0.6051, 0.533, 0.5638], ["O", 0.7311, 0.4952, 0.9467], ["O", 0.5042, 0.5218, 0.7776], ["Al", 0.2663, 0.4345, 0.7423], ["O", 0.9542, 0.5335, 0.6196], ["O", 0.0171, 0.9928, 0.5261], ["O", 0.0567, 0.1947, 0.5583], ["O", 0.7354, 0.7186, 0.9148], ["O", 0.2443, 0.0788, 0.7409], ["O", 0.4774, 0.0658, 0.5529], ["O", 0.3602, 0.0714, 0.6249], ["O", 0.64, 0.8251, 0.8475], ["O", 0.7863, 0.513, 0.8698], ["O", 0.9681, 0.7082, 0.5143], ["Lu", 0.2837, 0.8477, 0.9377], ["O", 0.8231, 0.3884, 0.4752], ["Al", 0.0303, 0.5472, 0.7423], ["O", 0.0851, 0.9676, 0.8213], ["O", 0.1219, 0.6902, 0.5841], ["O", 0.3947, 0.2948, 0.6468], ["Al", 0.894, 0.2154, 0.8981], ["O", 0.9368, 0.8203, 0.5913], ["O", 0.1687, 0.134, 0.6423], ["Al", 0.3059, 0.6766, 0.8645], ["O", 0.6063, 0.7075, 0.7565], ["O", 0.7037, 0.1336, 0.7644], ["O", 0.5317, 0.6687, 0.6563], ["O", 0.482, 0.057, 0.8895], ["Al", 0.444, 0.7235, 0.6189], ["O", 0.5921, 0.5073, 0.7044], ["O", 0.1844, 0.1996, 0.8811], ["O", 0.1605, 0.5206, 0.7645], ["O", 0.0577, 0.5743, 0.8474], ["Lu", 0.0746, 0.0287, 0.7542], ["Al", 0.0976, 0.2321, 0.8397], ["O", 0.8219, 0.8585, 0.6569], ["O", 0.9102, 0.3886, 0.9876], ["O", 0.7572, 0.2434, 0.887], ["O", 0.1145, 0.2391, 0.9621], ["O", 0.1113, 0.2027, 0.7872], ["O", 0.9783, 0.6821, 0.7393], ["Al", 0.7318, 0.2235, 0.7259], ["O", 0.6924, 0.4684, 0.6375], ["O", 0.0723, 0.7469, 0.6673]]}, "definitions": "The barrier for holes is the channel's valence edge less the insulator's, and that for electrons is the insulator's conduction edge less the channel's. By our own rule, the glass's valence edge passes over one filled level for every 20 anions, which in oxides usually puts it 0.2 to 0.7 eV under the highest, and with nitrogen can put it further. Its conduction edge passes over up to as many empty levels that are spread over fewer than ten atoms.", "run_times": ["r²SCAN and HSE06 on the channel's crystal in our DFT code (8 atoms): 52 s on 16 vCPUs (AMD EPYC).", "melt, quench and vibrations of the glass with PET-MAD, 6 runs (110 atoms): 2,992 to 3,443 s each on 4 vCPUs (AMD EPYC).", "r²SCAN relaxation of the glass in our DFT code, 6 runs (110 atoms): 153 to 963 s each on 16 vCPUs (AMD EPYC, Intel Xeon).", "levels of the glass in our DFT code, once with HSE06 and twice with dielectric-dependent PBE0, 6 runs (110 atoms): 305 to 1,086 s each on 16 vCPUs (AMD EPYC, Intel Xeon).", "melt and quench of the insulator on the channel with PET-MAD, 10 runs (265 atoms): 552 to 3,161 s each on 16 vCPUs (AMD EPYC, Intel Xeon).", "r²SCAN relaxation of the stack in our DFT code, 10 runs (265 atoms): 304 to 1,078 s each on 16 vCPUs (AMD EPYC, Intel Xeon)."]}